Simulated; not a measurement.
{"material": "amorphous Sn₄₁Zn₃₄Ga₂₅ oxide", "nominal_atomic_percent": {"Ga": 9.86, "O": 60.55, "Sn": 16.17, "Zn": 13.41}, "how_its_cells_were_made": "The learned potential PET-MAD-S 1.6 cooled 6 melts of about 100 atoms (starting temperature 3300 to 3800 K) at 73 to 220 K/ps, with its pressure corrected to DFT's, to 45% of their starting temperature, and then to 300 K in a few ps. VASP, in r²SCAN+rVV10 without spin, then relaxed each glass's atoms and volume at 0 K. Springs kept the hot anions from pairing. So fast a quench leaves more disorder than a real glass has, and the composition may really crystallise or unmix.", "cell": "Number 3 of 6. One cell's values scatter about the glass's.", "atoms_in_the_cell": {"Ga": 10, "O": 60, "Sn": 16, "Zn": 13}, "structure": {"method": "A learned potential's quench, last relaxed in r²SCAN+rVV10 by our DFT code.", "cubic_cell_side_angstrom": 10.613, "positions_angstrom": {"Ga": [[4.29, 5.58, 2.82], [0.41, 9.41, 5.5], [5.85, 9.41, 3.65], [4.21, 0.23, 8.78], [1.95, 6.16, 6.98], [10.28, 3.9, 7.81], [8.04, 9.31, 5.76], [1.17, 0.79, 7.83], [5.67, 2.53, 8.09], [7.25, 4.19, 10.19]], "O": [[8.68, 9.03, 8.09], [2.56, 9.95, 2.2], [4.76, 7.0, 0.24], [10.18, 7.5, 9.72], [9.21, 3.19, 6.5], [0.5, 2.83, 4.14], [2.78, 1.92, 1.19], [9.57, 4.12, 9.5], [1.01, 10.34, 9.29], [5.57, 8.91, 1.89], [1.1, 8.16, 7.2], [0.21, 5.13, 1.37], [2.16, 8.05, 0.1], [6.79, 8.69, 10.11], [3.28, 7.09, 2.57], [10.57, 9.73, 0.99], [2.66, 6.46, 8.63], [3.83, 9.22, 7.9], [5.4, 4.35, 0.01], [10.13, 10.46, 4.02], [3.29, 4.26, 1.88], [8.19, 0.52, 5.96], [8.32, 2.57, 3.77], [7.67, 8.8, 3.98], [1.28, 5.58, 4.27], [3.96, 4.65, 4.42], [4.52, 10.29, 4.93], [6.55, 5.2, 5.46], [3.14, 1.92, 4.33], [8.66, 0.74, 9.54], [7.15, 3.5, 8.49], [0.19, 5.61, 7.28], [4.47, 4.23, 7.88], [5.69, 2.98, 2.93], [8.21, 6.36, 7.6], [2.97, 1.18, 7.54], [2.1, 9.11, 4.93], [6.03, 0.65, 8.45], [7.57, 6.0, 10.35], [6.38, 0.58, 3.62], [0.84, 2.55, 8.35], [5.27, 7.83, 4.49], [8.54, 7.65, 1.66], [0.4, 1.99, 0.7], [8.01, 3.16, 0.91], [8.55, 5.59, 3.93], [6.11, 5.94, 2.56], [0.21, 7.77, 2.89], [3.58, 10.23, 10.42], [5.72, 2.54, 6.24], [5.4, 6.62, 8.03], [5.9, 1.32, 0.83], [2.18, 4.17, 6.57], [3.32, 6.83, 5.92], [6.46, 8.8, 6.68], [2.51, 4.23, 9.91], [8.15, 0.05, 1.59], [0.29, 0.5, 6.31], [9.59, 8.25, 5.73], [4.26, 2.18, 9.43]], "Sn": [[2.19, 3.73, 4.61], [4.4, 8.58, 6.14], [5.11, 1.73, 4.62], [10.26, 5.88, 3.18], [6.67, 7.28, 1.05], [1.56, 3.62, 0.94], [2.8, 3.12, 8.23], [9.64, 1.73, 5.05], [6.97, 7.76, 8.36], [7.33, 1.74, 2.22], [9.26, 9.32, 2.58], [4.27, 5.67, 9.43], [3.7, 8.55, 1.18], [1.68, 0.26, 0.61], [4.56, 2.76, 0.92], [9.92, 7.41, 7.66]], "Zn": [[9.7, 9.66, 9.78], [7.68, 4.53, 6.85], [4.76, 5.29, 6.16], [7.93, 0.63, 7.81], [7.13, 4.21, 3.83], [6.98, 6.8, 4.33], [2.69, 0.06, 3.96], [6.94, 0.01, 10.41], [0.52, 7.78, 0.9], [2.24, 8.43, 8.84], [2.24, 7.37, 4.11], [9.39, 2.31, 10.35], [9.56, 5.82, 10.4]]}}, "density": {"method": "The volume that VASP's r²SCAN+rVV10 gave after the learned potential's quench.", "known_error": "It was 4% from the measured density (root mean square) in 45 oxide glasses and dense films.", "g_per_cm3": 6.12}, "thermal_conductivity": {"method": "Calculated by the harmonic theory of Allen and Feldman, in r²SCAN+rVV10 without spin, by our plane-wave PAW DFT code. That relaxed the cell's atoms again at its volume, to 0.003 eV/Å, and found its force constants by perturbation theory, at 500 eV and Γ. They were interpolated to 4×4×4 wavevectors, with the long-ranged forces of the Born charges. A mode's diffusivity sums its couplings to the others by the heat flux, and we gave that sum's delta function a Gaussian's standard deviation of 1 meV, which is four spacings of the lower half of the modes. The modes have Bose–Einstein statistics, and the structure is frozen at every temperature. Anharmonicity, the long free paths of sound waves, any electrons' heat and a film's interfaces are left out.", "known_error": "It usually reads low, and it failed its check on films. For about 55 bulk oxide glasses at room temperature, it gave a median 0.8 of the measured value, and 0.65 to 1.1 for eight in ten. About a quarter of those were measured as diffusivities, which we multiplied by our own heat capacities. For 19 oxide and nitride films the median was 0.8 too, but that range was 0.5 to 1.6, and it predicted the changes between one laboratory's films no better than assuming none. In–Zn and In–Ga–Zn oxides read 0.45 to 0.75, and no oxide of Hf or Zr could be checked. Other temperatures are nearly unchecked, and the cold values can be much lower still, as Si₃N₄'s was at 100 K.", "cautions": ["Some of these results are doubtful; see the notes after them."], "at_300_k_w_per_m_k": 0.841, "along_x_y_and_z_at_300_k_w_per_m_k": [0.839, 0.904, 0.78], "by_temperature_w_per_m_k": {"100 K": 0.483, "150 K": 0.629, "200 K": 0.727, "250 K": 0.794, "300 K": 0.841, "400 K": 0.899, "500 K": 0.931, "600 K": 0.95}, "notes_on_the_results": {"cautions": ["In this cell, some interpolated modes away from Γ are imaginary, and are left out."]}}, "dielectric_response": {"method": "Perturbation theory in r²SCAN+rVV10 by our DFT code, on a shifted 2×2×2 mesh, with the ions' part from the harmonic modes at Γ. One soft mode can dominate that part in a cell.", "known_error": "These weren't themselves checked against measurements. In 356 oxide cells both constants were a median 2% above those of a method in VASP, whose static constant erred by about 25% against measured oxides. That one was 1.6 to 1.8 times too high for five of nine films with much La or Zr, and only 0.4 to 0.6 of the four highest measured constants, those of Nb₂O₅, SrTa₂O₆, LaLuO₃ and a bismuth borate.", "electronic_dielectric_constant": 4.21, "static_dielectric_constant": 18.9, "mean_born_charges_e": {"Ga": 3.01, "O": -2.06, "Sn": 4.03, "Zn": 2.24}}, "notes_on_the_results": {"remarks": ["1 of the 6 melts showed Bragg peaks at first, and ended amorphous only when cooled again, faster."]}, "run_times": ["r²SCAN+rVV10 relaxation, perturbation theory with a field and Allen–Feldman sums in our DFT code (99 atoms): 550 s on 16 vCPUs (AMD EPYC)."]}